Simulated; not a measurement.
{"formula": "TlCuSe2", "space_group": "I-42d", "property": "relaxed structure and ground state", "method": {"name": "revPBE+D3", "program": "dft", "in_general": "The crystal is relaxed with density functional theory in a plane-wave PAW code, using revPBE+D3, with spin. That is revPBE, a GGA functional, with the D3(BJ) correction for dispersion forces. DFT starts from a learned potential's guess (PET-MAD or PET-OMat) where that lies near the starting structure, and from the starting structure too where the guess goes far. A few collinear magnetic orders are tried wherever a moment survives, and the relaxation keeps the starting symmetry unless such an order lowers it. All this is at 0 K, for perfectly ordered crystals, without zero-point energy, spin–orbit coupling or a Hubbard U."}, "structure": {"cell": {"a": 5.86, "c": 11.769}, "sites": [["Tl", "4a", 0, 0, 0], ["Cu", "4b", 0, 0, 0.5], ["Se", "8d", 0.2977, 0.25, 0.125]], "relaxed_in": "revPBE+D3", "starting_structure": "a measured one from the Crystallography Open Database", "before_relaxation": {"space_group": "I-42d", "cell": {"a": 5.844, "c": 11.623}, "sites": [["Tl", "4a", 0, 0, 0], ["Cu", "4b", 0, 0, 0.5], ["Se", "8d", 0.27, 0.25, 0.125]]}}, "values": {"volume_Å3_per_atom": 25.26, "density_g_per_cm3": 7.0, "formation_energy_eV_per_atom": -0.108, "band_gap_eV": 0.0, "magnetic_order": "none"}, "measured": ["Measured at an unlisted temperature: a = 5.844 Å and c = 11.623 Å (Hahn et al., Zeitschrift für anorganische und allgemeine Chemie 271, 153, 1953; COD 1542209). The relaxed volume is 1.8% larger. In the measured cell, the relaxed fractional coordinates put every atom within 0.17 Å of its measured place."], "notes_on_the_results": {"notes": ["Relaxed TlCuSe₂: space group I-42d, 8 atoms in the primitive cell, 25.26 Å³ per atom, 7.00 g/cm³", "Neighbours: Tl has 4 Se at 2.71 Å [TlSe₄ tetrahedron, angles 107 to 114°]. Cu has 4 Se at 2.39 Å [CuSe₄ tetrahedron, angles 104 to 112°]. Se has 2 Cu at 2.39 Å (121° apart) and 2 Tl at 2.71 Å.", "DFT ends in this structure both from the starting structure and from a learned potential's guess.", "Formation energy: −0.108 eV per atom, from hcp Tl (space group P6_3/mmc), fcc Cu (space group Fm-3m) and trigonal Se (space group P3_121).", "Magnetism: no moments. No lower state came from starting with parallel spins.", "Band gap (revPBE+D3): none, or under 0.05 eV, as the valence and conduction bands touch or nearly do. The density of states at the Fermi level, averaged over about 0.1 eV, is 0.05 per eV per atom."]}, "run_times": {"this_calculation": ["revPBE+D3 single point, 6 runs (8 atoms): from 7 s (144 k-points, light settings) to 14 s (432 k-points) on 4 vCPUs (AMD EPYC), summing to 58 s.", "revPBE+D3 relaxation, 2 runs (8 atoms): 9 s (75 k-points, 4 steps) and 16 s (200 k-points, 5 steps) on 4 vCPUs (AMD EPYC).", "revPBE+D3 single point with band energies, 3 runs (8 atoms, 245 k-points): from 8 s (bands at 15 k-points) to 21 s (bands at 105 k-points) on 4 vCPUs (AMD EPYC), summing to 38 s.", "revPBE+D3 single point with band energies (8 atoms, 245 k-points, bands at 336 k-points): 13 s on 16 vCPUs (AMD EPYC).", "s-dftd3, D3 dispersion energies at several volumes (8 atoms): 1 s on 4 vCPUs (AMD EPYC).", "Together these used 12 vCPU-minutes."]}}